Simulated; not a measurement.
{"formula": "C16H16Np", "space_group": "P2_1/c", "property": "relaxed structure and formation energy", "method": {"name": "r²SCAN+rVV10", "program": "dft", "known_error": "On molecular and organic crystals with hydrogen in our tests, none with a Hubbard U, it put 14 formation energies 0.1 eV per atom below their measured enthalpies, and made volumes 5% too small, on average."}, "notes": ["The values with spin–orbit coupling rest on a further run, with no atom moved and the spins started along c. All the others leave it out. With Pa to Cm we haven't tested the coupling's effect on the formation energy against measurement, and it can differ much between functionals and between programs.", "The hull is built from a list of measured and predicted phases of these elements, in the same method. Most of those were relaxed by a learned potential and then loosely by DFT, which in a few left the potential's cell as it was.", "In our tests the cohesive energies of Th to Cm missed by up to 1 eV per atom.", "The formation energy leaves out zero-point energy, which matters with so much hydrogen.", "The cohesive energy is relative to free atoms, and not to free molecules.", "An organic compound can lie far above the hull and still keep, since its bonds change only over high barriers.", "The groups are judged by their atoms' distances, and leave out bonds to metals.", "A label such as C1 counts that element's sites, in the structure's order.", "Our list of phases has no other structure of this formula, so none was compared.", "A partly filled 5f shell has several states in r²SCAN, and a calculation can end in one that is up to 0.1 eV per atom above the lowest, with another gap and another ranking of the magnetic orders.", "The moments on neptunium are the spins alone, without the orbital moment, which opposes the spin and is usually as large or larger. The real moments on neptunium, and their order, may be quite different, or they may vanish.", "Neptunium has no stable isotope, so this crystal is radioactive.", "With spin–orbit coupling a gap in r²SCAN+rVV10 is usually too narrow, so it needn't be nearer the real one than the gap without.", "r²SCAN+rVV10 can choose the wrong magnetic order, or give one to a crystal that really has none."], "caution": "Some of these results are doubtful; see the notes after them.", "structure": {"cell": {"a": 6.94, "b": 8.605, "c": 11.573, "beta": 117.48}, "sites": [["Np", "2a", 0, 0, 0], ["C", "4e", 0.0541, 0.0162, 0.7878], ["C", "4e", 0.0992, 0.7004, 0.0303], ["C", "4e", 0.1275, 0.2094, 0.5162], ["C", "4e", 0.1721, 0.5222, 0.7564], ["C", "4e", 0.2356, 0.0927, 0.8857], ["C", "4e", 0.2669, 0.2055, 0.9815], ["C", "4e", 0.2811, 0.7256, 0.63], ["C", "4e", 0.3108, 0.6091, 0.7225], ["H", "4e", 0.1, 0.5758, 0.2411], ["H", "4e", 0.142, 0.6263, 0.9697], ["H", "4e", 0.2145, 0.1411, 0.604], ["H", "4e", 0.2575, 0.0671, 0.3284], ["H", "4e", 0.3878, 0.0453, 0.8962], ["H", "4e", 0.4376, 0.2246, 0.0486], ["H", "4e", 0.4319, 0.743, 0.129], ["H", "4e", 0.4781, 0.5696, 0.7738]], "relaxed_in": "r²SCAN+rVV10", "before_relaxation": {"source": "a measured one from the Crystallography Open Database", "space_group": "P2_1/c", "cell": {"a": 7.124, "b": 8.687, "c": 11.832, "beta": 117.66}, "sites": [["Np", "2a", 0, 0, 0], ["C", "4e", 0.054, 0.0201, 0.795], ["C", "4e", 0.1004, 0.707, 0.0344], ["C", "4e", 0.1214, 0.2121, 0.5114], ["C", "4e", 0.1731, 0.5261, 0.7501], ["C", "4e", 0.2222, 0.092, 0.8872], ["C", "4e", 0.2551, 0.1992, 0.9771], ["C", "4e", 0.2735, 0.7193, 0.6283], ["C", "4e", 0.302, 0.612, 0.714], ["H", "4e", 0.091, 0.552, 0.248], ["H", "4e", 0.139, 0.634, 0.989], ["H", "4e", 0.196, 0.142, 0.579], ["H", "4e", 0.25, 0.042, 0.319], ["H", "4e", 0.351, 0.058, 0.89], ["H", "4e", 0.401, 0.221, 0.029], ["H", "4e", 0.404, 0.746, 0.133], ["H", "4e", 0.447, 0.586, 0.763]]}}, "values": {"formation_energy_eV_per_atom": -0.035, "energy_above_hull_meV_per_atom": 167, "cohesive_energy_eV_per_atom": 5.05, "band_gap_eV": 1.45, "gap_is_direct": false, "least_direct_gap_eV": 1.54, "density_g_per_cm3": 2.41, "volume_Å3_per_atom": 9.29, "magnetic_order": "ferromagnetic", "kind_of_order_is_decided_in_this_method": false, "net_moment_μB_per_formula_unit": 3.0, "formation_energy_with_spin_orbit_eV_per_atom": -0.03, "band_gap_with_spin_orbit_eV": 1.34, "covalent_groups_of_non_metals_per_formula_unit": {"C8H8": 2}, "dimensions_of_bonding": 0, "is_polar": false, "nearest_neighbours_Å": {"C–H": 1.08, "Np–C": 2.63}, "neighbours": {"Np": "16 C at 2.63 to 2.67 Å", "C1, C2, C3, C4, C5, C6, C7 and C8": "1 H at 1.08 to 1.09 Å, 2 C at 1.41 Å (C–C–C 135°) and 1 Np at 2.63 to 2.67 Å", "H1, H2, H3, H4, H5, H6, H7 and H8": "1 C at 1.08 to 1.09 Å"}, "lowest_mixture_of_other_formulas": [{"formula": "CH4", "space_group": "I-43m", "share_of_atoms": 0.492, "formation_energy_eV_per_atom": -0.258, "structure_is_from": "the Materials Project"}, {"formula": "C", "share_of_atoms": 0.386}, {"formula": "NpH3", "space_group": "Pm-3n", "share_of_atoms": 0.121, "formation_energy_eV_per_atom": -0.618, "structure_is_by_analogy": true}], "energy_above_that_mixture_meV_per_atom": 167}, "measured": ["Measured at an unlisted temperature: a = 7.124 Å, b = 8.687 Å, c = 11.832 Å and β = 117.66° (Acta Crystallographica C, 1996; COD 2004620). The relaxed volume is 5.5% smaller. In the measured cell, the relaxed fractional coordinates put every atom but H within 0.11 Å of its measured place, and every H within 0.27 Å. A measured place of H is often rough, above all where it was found with X-rays, which hardly see H and put it too near the atom that it is bonded to."], "notes_on_the_results": {"notes": ["DFT reaches this structure both by itself and after a learned potential has taken the relaxation's first steps. No distortion of lower symmetry was looked for, except any that an order of spins or orbitals brings, so the crystal may be unstable against one.", "The lowest orders that were compared lie within 1 meV per magnetic atom of each other, so in this method the crystal would order only below about 10 K, if at all, unless other pairs of spins couple more strongly.", "Its volume ends 5% smaller than in the measured structure from which it began. The calculation leaves out thermal and zero-point expansion.", "The strongest bonds, judged by their lengths, form separate NpC₁₆H₁₆ groups, and the shortest contact between those is H–H at 2.04 Å. Between atoms other than H it is C–C at 3.54 Å.", "The formation energy is relative to α-Np, graphite and H₂ molecules.", "The magnetic order is undecided, since the lowest states are too close to rank with confidence.", "The gap depends on the order: in r²SCAN+rVV10 and on the same k-points, another state, with opposed spins and no net moment, has a gap that is 0.08 eV wider.", "The band gap runs from the top of the valence bands at Γ in the minority spin to the bottom of the conduction bands at the zone-boundary point k = (0.5, 0, 0) in the other. The least direct gap within one spin lies at the zone-boundary point k = (0.5, 0, 0). r²SCAN puts the filled 5f levels of neptunium too high and the empty ones too low, so the real gap may be much wider than r²SCAN's. Here k is in the reciprocal axes of the conventional cell."]}, "run_times": {"relaxation_and_ground_state": ["The learned potential PET-OMat, first guess at the structure, which DFT may not use (66 atoms): 69 s on 4 vCPUs (AMD EPYC).", "r²SCAN+rVV10 single point, 11 runs (spin-polarised): from 70 s (66 atoms, 12 k-points, light settings) to 12 min (132 atoms, 8 k-points, light settings) on 16 vCPUs (Intel Xeon), summing to 57 min.", "r²SCAN+rVV10 single point (132 atoms, 36 k-points, spin-polarised): 28 min on 32 vCPUs (Intel Xeon).", "r²SCAN+rVV10 relaxation, with its SCF unconverged, 5 runs (spin-polarised): from 3.6 min (66 atoms, 12 k-points) to 14 min (132 atoms, 36 k-points) on 16 vCPUs (Intel Xeon), summing to 45 min.", "r²SCAN+rVV10 relaxation, 5 runs (spin-polarised): from 7.7 min (66 atoms, 72 k-points, 2 steps) to 57 min (132 atoms, 36 k-points, 6 steps) on 32 vCPUs (Intel Xeon), summing to 1.8 h.", "r²SCAN+rVV10 relaxation, 3 runs (66 atoms, spin-polarised): from 6.6 min (12 k-points, 7 steps) to 16 min (72 k-points, 2 steps) on 16 vCPUs (Intel Xeon), summing to 31 min.", "r²SCAN+rVV10 single point with band energies, 3 runs (66 atoms, spin-polarised): from 6.1 min (12 k-points, bands at 16 k-points) to 16 min (72 k-points, bands at 69 k-points) on 16 vCPUs (Intel Xeon), summing to 34 min.", "r²SCAN+rVV10+SOC single point with band energies, 2 runs (66 atoms, 12 k-points): 17 min (bands at 16 k-points) and 83 min (with a search for the band edges over many further k-points) on 16 vCPUs (Intel Xeon).", "Together these used 144 vCPU-hours."]}}